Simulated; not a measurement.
{"property": "adsorption energy", "adsorbate": "CO2", "adsorbate_name": "carbon dioxide", "adsorbate_formula": "CO2", "surface": "bare α-Al₂O₃(0001)", "series": ["Adsorption of oxidants on bare α-Al₂O₃(0001), changing the oxidant", "Adsorption of CO2 on bare oxides, changing the oxide", "Adsorption of CO2 on α-Al₂O₃(0001), changing how the surface is ended"], "definition": "The energy of the slab with one adsorbate, less those of the relaxed clean slab and the free adsorbate, so that a negative one means binding. It has no zero-point, thermal or spin–orbit term.", "method": "Plane-wave PAW DFT, with a dipole correction and Gaussian smearing of 0.01 eV, extrapolated to none. r²SCAN+rVV10 relaxed the slabs at a cutoff of 570 eV with the Γ point. rev-vdW-DF2, RPBE-D3, HSE06-D3 and ωB97M-V are self-consistent single points on those structures, at 510 eV (570 for ωB97M-V). D3 is the dftd3 library's, with zero damping for RPBE and Becke–Johnson damping for HSE06. The free adsorbate is in a box, at Γ. The DFT code's cutoffs are the middle of a smooth edge, and its single points have its search for lower electronic states. The slab's runs have no spin, and that with the adsorbate was tested for a magnetic state.", "slab": "The slab was cut from the bulk crystal, with 4 Al–O₃–Al layers, of which the lowest is held. Its back is bare and relaxed. Its cell has 56 Al and 84 O, and one adsorbate on one side, which is 0.73 per nm².", "search": "The learned potential PET-MAD with D3 proposed poses from 80 starts and 24 further moves. DFT took a few steps in 3 trials, and went on to relax 2. The search was for the whole molecule, and didn't look for its reactions, whose products may lie much lower. Starts were put in contact, so a barrier may lie between the gas and a structure here.", "known_errors": "Against 25 measured energies of small molecules on bare MgO, TiO₂ and ZnO, r²SCAN+rVV10 passed our check. It missed them by 0.12 eV on average (20% of their mean), always binding too strongly, and changes between like cases by 0.08 eV (23%). The other methods' errors in the energies were 9% in rev-vdW-DF2, 17% in RPBE-D3, 24% in HSE06-D3 and 19% in ωB97M-V. In 76 adsorptions of molecules on silicon and, less often, its oxide and nitride, mostly weak ones, the mean differences from our values corrected to CCSD(T) were 8% (0.05 eV) for r²SCAN+rVV10, 10% for rev-vdW-DF2, 12% for ωB97M-V, 15% for RPBE-D3 and 17% for HSE06-D3. In 70 random cases, two searches that were at least as thorough as this one differed by over 0.05 eV in five (by up to 1.2 eV, or about 50%), and in a sixth only one of them found a minimum with the molecule whole. So a lower structure is missed in a few per cent or more. In 25 cases, 1.3 to 2 times the area moved the energy by 0.02 eV on average (1%), and 0.19 at most. In 27 cases on nine crystalline faces, a slab half as thick again moved it by 0.01 eV on average (1%) and 0.08 at most, but on rutile TiO₂(110) the thickness moved it by up to 0.3 eV (12%).", "adsorption_energy_eV": {"r²SCAN+rVV10": -1.56, "rev-vdW-DF2": -1.38, "RPBE-D3": -1.06, "HSE06-D3": -1.47, "ωB97M-V": -1.54}, "agreement": "The 5 functionals agree on the sign. They span 0.50 eV, or 32% of r²SCAN+rVV10's value.", "log10_of_the_desorption_rate_per_s": {"about": "Only an estimate, which takes the binding energy for the barrier. Its prefactor of 1e16 per second is assumed, and could be off by two or three powers of ten. Each 0.1 eV of error in the energy is about another, and r²SCAN+rVV10 mostly binds too strongly, so the true rate is probably higher, and may lie outside the range. A reaction may come first.", "150 °C": {"r²SCAN+rVV10": -3, "range_over_the_functionals": [-3, 3]}, "300 °C": {"r²SCAN+rVV10": 2, "range_over_the_functionals": [2, 7]}}, "in_r²SCAN+rVV10": {"geometry": {"about": "A bond here is a distance within 0.4 Å of the sum of two covalent radii, or 0.3 Å with H.", "binding": "Its C is bonded to 1 O of the surface; 2 of its O are each bonded to 1 Al of the surface.", "bonds_to_the_surface": {"adsorbate C (which had bonds to 2 O) to surface O (which had bonds to 3 Al)": {"ang": [1.39], "bond_index_ICOBI": [0.93]}, "adsorbate O (which had bonds to 1 C) to surface Al (which had bonds to 3 O)": {"ang": [1.87, 2.01], "bond_index_ICOBI": [0.46, 0.36]}}, "height_of_its_lowest_C_over_the_outermost_Al_and_O_ang": 1.42, "its_most_changed_bonds_free_and_adsorbed_ang": {"C–O": [[1.16, 1.278], [1.16, 1.234]]}, "angles_free_and_adsorbed_deg": {"at its bonded C": [[180.0], [129.2]]}, "largest_move_in_the_slab_but_for_H_ang": {"Al": 0.48}, "shortest_distance_to_its_periodic_images_ang": 10.45}, "parts_of_the_energy_eV": {"straining_the_slab": 1.94, "straining_the_adsorbate": 2.47, "joining_the_two_in_those_shapes": -5.97}, "rVV10's_term_within_the_whole_eV": -0.2, "bader_charges_e": {"net_on_the_adsorbate's_atoms": -0.34, "at_its_closest_bonds_before_and_after": {"adsorbate C (which had bonds to 2 O)": [2.34, 2.31], "surface O (which had bonds to 3 Al)": [-1.71, -1.45], "adsorbate O (which had bonds to 1 C)": [-1.17, -1.33], "surface Al (which had bonds to 3 O)": [2.55, 2.58]}}, "dipole_of_the_free_adsorbate_debye": 0.0, "shift_of_the_vacuum_level_on_adsorption_eV": 0.21, "vibrations": {"about": "Harmonic and unscaled. The slab is fixed but for atoms bonded to the adsorbate (unless 6.5 or more times as heavy as their partner), so some modes are partly the slab's. The zero-point change is with all of it fixed. The adsorbed list has only modes with over 12% of their kinetic energy on the adsorbate. Modes against the surface are rough, and those under 100 cm⁻¹ aren't listed.", "free_per_cm": [2416, 1361, 668, 668], "adsorbed_per_cm": [1717, 1291, 968, 831, 813, 687, 603, 459, 414, 284, 257, 243, 225, 158], "change_of_zero_point_energy_on_adsorption_eV": 0.08}, "other_relaxed_structures": [{"binding": "1 of its O is bonded to 1 Al of the surface.", "closest_bonds": ["adsorbate O (which had bonds to 1 C) to surface Al (which had bonds to 3 O), 2.01 Å"], "energy_from_the_same_zero_eV": -0.76}], "structure": {"about": "In Å, from the slab's nearest atom, with z along the outward normal.", "cell_ang": [[12.576, 0.0, 0.0], [-6.288, 10.891, 0.0], [0.0, 0.0, 24.0]], "adsorbate": ["O -0.77 0.17 2.01", "C 0.28 -0.15 1.35", "O 1.38 -0.52 1.77"], "nearest_atoms_of_the_slab": ["O 0.00 0.00 0.00", "Al -1.74 0.58 0.47", "Al 2.72 -0.96 0.33", "O 1.55 -2.06 -0.28", "O 2.59 0.65 -0.23", "Al 1.12 1.11 -1.10", "O -0.97 -2.42 -0.15", "O -2.91 -0.49 -0.12", "O -1.91 2.17 -0.10", "O 0.68 2.57 -0.13", "Al 0.19 -1.61 -1.43", "O 4.30 -1.55 -0.08", "O 1.31 -0.38 -2.31"]}}, "orbital_levels_from_the_vacuum_eV": {"about": "A thin slab's edges differ from a thick crystal's, and may be those of either face. An empty level within 1.2 eV of the vacuum is left out.", "r²SCAN+rVV10": {"clean_slab_over_the_whole_zone": {"highest_filled": -6.63, "lowest_empty": -1.29}, "free_adsorbate": {"highest_filled": -9.39}, "with_the_adsorbate_on_the_mesh": {"highest_filled": -6.73, "lowest_empty": -1.48, "shares_of_those_on_the_adsorbate": [0.02, 0.04]}}, "HSE06": {"clean_slab_over_the_whole_zone": {"highest_filled": -7.37}, "free_adsorbate": {"highest_filled": -10.29}, "with_the_adsorbate_on_the_mesh": {"highest_filled": -7.53, "lowest_empty": -1.39, "shares_of_those_on_the_adsorbate": [0.02, 0.03]}}}, "runs_below": "They are those on the slab with its adsorbate, and any that ran out of memory. The references' had like inputs, and are left out with their warnings. The first steps were stopped after six on purpose, which the DFT code can call a failure.", "run_times": ["search for poses with the learned potential PET-MAD-S 1.6.0 and D3 (143 atoms): 863 s on 16 vCPUs (AMD EPYC).", "r²SCAN+rVV10 first steps from several poses in the DFT code (143 atoms): 216 s on 8 vCPUs (AMD EPYC).", "r²SCAN+rVV10 relaxation (143 atoms): 52 s on 8 vCPUs (AMD EPYC).", "r²SCAN+rVV10 forces at displaced structures, for vibrations, in the DFT code (143 atoms): 1,266 s on 8 vCPUs (AMD EPYC).", "r²SCAN+rVV10 single point, 2 runs (143 atoms): 124 to 198 s each on 8 vCPUs (AMD EPYC).", "rev-vdW-DF2 and RPBE single points (143 atoms): 42 s on 8 vCPUs (Intel Xeon).", "HSE06 single point (143 atoms): 21 s on one H200.", "ωB97M-V single point (143 atoms): 22 s on one H200."]}